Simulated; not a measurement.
{"formula": "MoO3", "space_group": "Pna2_1", "property": "electronic permittivity and Born charges", "method": {"name": "HSE06 perturbation theory, with the ions held, on the structure from r²SCAN", "program": "dft", "known_error": "In our tests of HSE06 on 19 crystals without moments, the electronic permittivity was typically 2% from the measured one, and at worst 35% too low."}, "notes": ["Those differ slightly, which adds to the error of any difference between the runs, and can by itself fail a check.", "The indices and the reflectance, at normal incidence, hold well below the gap and above the vibrations, and the polarisability is by Clausius and Mossotti's relation. A single permittivity is a mean over directions, and the single index and the reflectance follow from the mean electronic permittivity. The principal indices are listed lowest first, and the birefringence is their spread.", "Tensors have x along a and y in the plane of a and b, and a Born tensor is that of the atom at its site's listed position, with a row for each direction of the field. An element's sites are numbered in the structure's order.", "The structure's stability wasn't tested in HSE06.", "The remaining notes are on the crystal's structure and ground state.", "The gap in r²SCAN is typically 20 to 30% too narrow, by our tests."], "caution": "Some of these results are doubtful; see the notes after them.", "values": {"electronic_permittivity": 4.88, "refractive_index": 2.21, "principal_refractive_indices": [2.021, 2.153, 2.436], "birefringence": 0.415, "reflectance_below_the_gap": 0.142, "electronic_polarisability_Å3_per_formula_unit": 7.31, "electronic_permittivity_tensor": [[4.08, 0, 0], [0, 4.63, 0], [0, 0, 5.93]], "born_charges_e": [{"site": "Mo", "mean": 7.54, "tensor": [[5.72, 0.32, -0.04], [-0.47, 7.15, 0.83], [-0.06, -1.42, 9.76]]}, {"site": "O1", "mean": -3.23, "tensor": [[-1.24, -0.09, 0.99], [0.01, -0.94, 0.17], [1.85, 0.17, -7.51]]}, {"site": "O2", "mean": -2.15, "tensor": [[-2.32, -1.72, -0.2], [-2.11, -2.98, -0.25], [-0.23, -0.2, -1.14]]}, {"site": "O3", "mean": -2.16, "tensor": [[-2.15, -1.67, -0.15], [-1.95, -3.23, -0.23], [-0.07, -0.06, -1.11]]}]}, "measured": ["Measured on MoO3 (Pnma): electronic permittivity 5.31.", "Measured on MoO3 (Pnma): electronic permittivity 5 (300 K, average over directions).", "Measured on MoO3 (Pnma): refractive index 2.3."], "structure": {"cell": {"a": 5.587, "b": 5.423, "c": 7.163}, "sites": [["Mo", "4a", 0.0834, 0.006, 0], ["O", "4a", 0.0083, 0.9309, 0.2479], ["O", "4a", 0.1987, 0.2867, 0.4594], ["O", "4a", 0.2488, 0.271, 0.0362]], "relaxed_in": "r²SCAN", "starting_structure": "a calculated one from the Materials Project"}, "ground_state": {"method": "r²SCAN", "program": "dft", "energy_above_hull_meV_per_atom": 0, "magnetic_order": "none"}, "notes_on_the_results": {"notes": ["The field's k-mesh was a little too coarse. So HSE06's response is corrected by two thirds of the change that r²SCAN shows from that mesh to a converged one, since HSE06's electronic permittivity changed by about that share in our tests. Uncorrected, the mean electronic permittivity is 4.81.", "The remaining notes are on the crystal's structure and ground state.", "The crystal's relaxation began in space group Pc with 16 atoms in the primitive cell, and ended within 0.03 Å of the higher symmetry of space group Pna2_1."]}, "run_times": {"this_property": ["HSE06 single point (16 atoms, 24 k-points): 19 s on 16 vCPUs (AMD EPYC).", "HSE06 DFPT permittivity and Born charges with their ground state (16 atoms, 24 k-points): 12 min on 16 vCPUs (AMD EPYC).", "r²SCAN DFPT permittivity and Born charges with their ground state (16 atoms, 24 k-points): 47 s on 16 vCPUs (AMD EPYC).", "r²SCAN DFPT permittivity and Born charges with their ground state (16 atoms, 72 k-points, further k-points of its own for the field's response): 19 s on 16 vCPUs (AMD EPYC).", "Together these used 3.7 vCPU-hours."]}}